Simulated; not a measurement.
{"formula": "C12H10N2O5Pb", "space_group": "Cc", "property": "band gap", "method": {"name": "HSE06, without phonons or spin–orbit coupling, but for the values that name the coupling", "program": "dft"}, "notes": ["HSE06's band edges were sought on its k-mesh, at points where the ground state's bands lie at or near their edges, and where its own levels pointed to a narrower gap. So a place that symmetry doesn't fix is usually taken from those bands, and is only rough.", "The change that spin–orbit coupling makes to the gap is from HSE06 made self-consistent with it.", "Coordinates of k are in the reciprocal axes of the conventional cell."], "values": {"band_gap_eV": 4.15, "gap_type": "indirect, but nearly direct", "valence_top_at": "near k = (0.51, 1, −0.37)", "conduction_bottom_at": "near k = (0.6, 0, −0.5)", "least_direct_gap_eV": 4.16, "least_direct_gap_at": "near k = (0.48, 1, −0.41)", "band_gap_with_spin_orbit_eV": 4.11, "least_direct_gap_with_spin_orbit_eV": 4.12}, "structure": {"cell": {"a": 10.521, "b": 18.333, "c": 7.085, "beta": 111.18}, "sites": [["N", "4a", 0, 0.0209, 0], ["N", "4a", -0.0217, 0.3271, 0.5323], ["H", "4a", 0.018, 0.1331, 1.003], ["H", "4a", 0.0233, 0.2685, 0.7965], ["H", "4a", 0.0787, 0.2905, 0.1437], ["H", "4a", 0.1435, 0.0199, 0.702], ["H", "4a", 0.1647, 0.1766, 0.7078], ["H", "4a", 0.2297, 0.0787, 0.6473], ["H", "4a", 0.2306, 0.4217, 0.7109], ["H", "4a", 0.2899, 0.3463, 0.2343], ["H", "4a", 0.4654, 0.4103, 0.9709], ["H", "4a", 0.4453, 0.1208, 0.7603], ["Pb", "4a", 0.3646, 0.0718, 0.165], ["C", "4a", -0.0065, 0.3329, 0.3536], ["C", "4a", 0.038, 0.2712, 0.653], ["C", "4a", 0.0682, 0.2832, 0.2888], ["C", "4a", 0.1036, 0.4532, 0.0427], ["C", "4a", 0.1168, 0.2198, 0.6021], ["C", "4a", 0.1328, 0.2258, 0.4158], ["C", "4a", 0.2182, 0.1729, 0.3497], ["C", "4a", 0.2416, 0.4613, 0.2056], ["C", "4a", 0.2919, 0.4695, 0.772], ["C", "4a", 0.324, 0.401, 0.287], ["C", "4a", 0.4219, 0.4635, 0.917], ["C", "4a", 0.4512, 0.4125, 0.4349], ["O", "4a", 0.0244, 0.4927, 0.5022], ["O", "4a", 0.0751, 0.3932, 0.9492], ["O", "4a", 0.2206, 0.0535, 0.7649], ["O", "4a", 0.2495, 0.1905, 0.2001], ["O", "4a", 0.2535, 0.1134, 0.4437]], "relaxed_in": "r²SCAN+rVV10", "starting_structure": "a measured one from the Crystallography Open Database"}, "ground_state": {"method": "r²SCAN+rVV10", "program": "dft", "energy_above_hull_meV_per_atom": 186, "band_gap_eV": 3.16, "band_gap_with_spin_orbit_eV": 3.12, "magnetic_order": "none"}, "notes_on_the_results": {"notes": ["At their nearest, the two edges' k-points lie 0.17 Å⁻¹ apart."], "on_the_method": {"known_error": "In our tests on crystals other than halides to which it gave 4 to 6 eV, HSE06 missed 14 measured band gaps by 0.4 eV on average, nearly always too narrow, and 28 edges of absorption by as much, either way."}}, "run_times": {"this_property": ["HSE06 single point with band energies, 2 runs (60 atoms): 74 s (6 k-points, bands at 3 k-points) and 2.1 min (9 k-points, bands at 8 k-points) on 16 vCPUs (AMD EPYC).", "HSE06+SOC single point with band energies (60 atoms, 6 k-points, bands at 3 k-points): 5.4 min on 32 vCPUs (AMD EPYC).", "Together these used 3.8 vCPU-hours."]}}